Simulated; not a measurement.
{"formula": "LaNbIr2Al", "space_group": "I-4m2", "property": "orbital make-up of the electronic states", "method": {"name": "r²SCAN, with Löwdin's projections of the states", "program": "our DFT code", "known_error": "In our tests on 61 crystals, our DFT code and VASP agreed within 0.05 eV on a centre and 1 point on a share nine times in ten, but another choice of orbitals often changes a share by 10 to 60% of itself, and typically moves a centre by 0.1 eV, or by 0.3 for an early metal's d and 0.7 for a metal's p."}, "notes": ["Our DFT code projects the states on free atoms' orbitals, made orthogonal by Löwdin's method, and our own script averages over energy, so counts and shares are approximate.", "A shell's centre is the mean energy of the middle 80% of its filled states, over all its element's atoms, and its marks are the means around their 10% and 90% points. Its count includes its share of the bonds, so a formally empty shell has one too.", "Energies are from the Fermi level, and states are counted down to −12 eV, or −17 for La 5d, Nb 4d and Al 3p. A shell may have gaps between its marks, so its centre is a mean and needn't be a level. Weight in a distant band can pull a mark far out, and the centre too.", "Densities of states are of both spins, and are converged to about 5%, except beside narrow peaks and in dips. Those at the Fermi level are averaged over about 0.1 eV, so beside a steep edge they take in its tail.", "The rest of the states lies in shells that aren't named, such as most elements' outer s, or in no orbital, as between the atoms. Most metals' empty p shells aren't projected on, so their neighbours' counts and shares take in part of that weight.", "The d shell of La is wide enough to take in part of the neighbours' states, so its weight in the filled states and at the Fermi level can be too high.", "The f shell of La is empty in the free atom, so its count is mixed in from other states, and its weight in the filled states and at the Fermi level depends much on the projection.", "These states are calculated without spin–orbit coupling, which would split Ir 5d."], "values": {"filled_shells": {"La 5d": {"electrons_per_atom": 2.1, "centre_eV": -2.61, "lower_mark_eV": -5.5, "upper_mark_eV": -0.2}, "La 4f": {"electrons_per_atom": 0.2, "centre_eV": -2.16, "lower_mark_eV": -4.3, "upper_mark_eV": -0.1}, "Nb 4d": {"electrons_per_atom": 4.2, "centre_eV": -2.75, "lower_mark_eV": -5.0, "upper_mark_eV": -0.3}, "Ir 5d": {"electrons_per_atom": 7.9, "centre_eV": -3.28, "lower_mark_eV": -4.6, "upper_mark_eV": -1.8}, "Al 3p": {"electrons_per_atom": 2.1, "centre_eV": -3.43, "lower_mark_eV": -5.7, "upper_mark_eV": -0.5}}, "states_at_the_fermi_level_per_eV_per_atom": 1.23, "mean_states_per_eV_per_atom_in_ranges_from_the_fermi_level": {"−1.5 to 0 eV": 0.58, "−0.3 to 0 eV": 0.94, "0 to 0.3 eV": 1.09, "0 to 1.5 eV": 0.66}, "shares_at_the_fermi_level_percent": {"Nb 4d": 30, "Ir 5d": 22, "La 5d": 18, "Al 3p": 13, "La 4f": 3, "the rest": 15}, "states_at_the_fermi_level_per_eV_per_atom_of_its_element": {"La 5d": 1.11, "La 4f": 0.17, "Nb 4d": 1.85, "Ir 5d": 0.66, "Al 3p": 0.77}}, "structure": {"cell": {"a": 4.23, "c": 11.151}, "sites": [["La", "2a", 0, 0, 0], ["Nb", "2c", 0, 0.5, 0.25], ["Ir", "4e", 0, 0, 0.384], ["Al", "2d", 0, 0.5, 0.75]], "relaxed_in": "r²SCAN", "starting_structure": "a calculated one from the Alexandria database"}, "ground_state": {"method": "r²SCAN", "program": "our DFT code", "energy_above_hull_meV_per_atom": 9, "magnetic_order": "none"}, "notes_on_the_results": {"notes": ["Within 1.5 eV of the Fermi level the density of states, per eV and atom and averaged over about 0.1 eV, is highest (1.29) at +0.05 eV. It stays above half of that from −0.28 to +0.28 eV. Within 1.5 eV of the Fermi level it is lowest (0.40) at −0.85 eV."]}, "run_times": {"this_property": ["Our DFT code, r²SCAN single point with density of states (5 atoms, 9×9×9 k-mesh, 17×17×17 k-mesh for the density of states): 63 s on 4 vCPUs (AMD EPYC)."]}}